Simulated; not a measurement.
{"formula": "Ta2WO6", "space_group": "P4_2/mnm", "property": "orbital make-up of the electronic states", "method": {"name": "r²SCAN+U (U = 3 eV on W), with Löwdin's projections of the states", "program": "our DFT code", "known_error": "In our tests on eleven compounds of Cr to Ni, VASP's U, which acts on other orbitals than our DFT code's, gave the d states 1 to 9 points more of the valence edge, in one made the lowest empty state another band's, and moved the d states' centre up by up to 0.4 eV and the anion's p down by up to 0.6 in the five where those were compared, while another choice of orbitals often changes a share by 10 to 60% of itself."}, "notes": ["Our DFT code projects the states on free atoms' orbitals, made orthogonal by Löwdin's method, and our own script averages over energy, so counts and shares are approximate.", "A shell's centre is the mean energy of the middle 80% of its filled states, over all its element's atoms, and its marks are the means around their 10% and 90% points. Its count includes its share of the bonds, so a formally empty shell has one too.", "What a shell has below the lowest energy that is counted, as in the 2s bands of N, O and F, is left out, so its count can be short.", "Energies are from the valence-band top, and states are counted down to −12 eV. A shell may have gaps between its marks, so its centre is a mean and needn't be a level. Weight in a distant band can pull a mark far out, and the centre too.", "The U lowers the filled states of the shell that it acts on and raises the empty ones, so these figures depend on its size.", "The shares of the highest filled and the lowest empty state are means over any states that are degenerate with them. Those within 0.3 eV can differ, since a flatter band nearby can outweigh that state.", "The rest of the states lies in shells that aren't named, such as most elements' outer s, or in no orbital, as between the atoms. Most metals' empty p shells aren't projected on, so their neighbours' counts and shares take in part of that weight.", "These states are calculated without spin–orbit coupling, which would split Ta 5d and W 5d.", "The remaining notes are on the crystal's structure and ground state.", "The gap in r²SCAN+U may be too narrow, but a U on Mo or W can also open a gap in a crystal that is really a metal.", "The magnetic orders were compared without spin–orbit coupling, which is strong on W, and can change which is lowest.", "r²SCAN+U can choose the wrong magnetic order, or give one to a crystal that really has none."], "caution": "The crystal's structure or ground state is in some doubt; see the notes after the results.", "values": {"filled_shells": {"Ta 5d": {"electrons_per_atom": 2.4, "centre_eV": -6.16, "lower_mark_eV": -8.2, "upper_mark_eV": -1.5}, "W 5d": {"electrons_per_atom": 4.2, "centre_eV": -2.87, "lower_mark_eV": -7.4, "upper_mark_eV": -0.5}, "O 2p": {"electrons_per_atom": 4.9, "centre_eV": -5.46, "lower_mark_eV": -7.8, "upper_mark_eV": -3.5}}, "shares_within_0.3_eV_of_the_valence_band_top_percent": {"W 5d": 49, "Ta 5d": 29, "O 2p": 20, "the rest": 2}, "shares_within_0.3_eV_of_the_conduction_band_bottom_percent": {"Ta 5d": 81, "W 5d": 10, "O 2p": 8, "the rest": 2}, "shares_of_the_highest_filled_state_percent": {"W 5d": 49, "Ta 5d": 28, "O 2p": 21, "the rest": 2}, "shares_of_the_lowest_empty_state_percent": {"Ta 5d": 84, "W 5d": 10, "O 2p": 5, "the rest": 1}}, "structure": {"cell": {"a": 4.942, "c": 8.745}, "sites": [["Ta", "4e", 0, 0, 0.3221], ["W", "2a", 0, 0, 0], ["O", "4f", 0.3119, 0.3119, 0], ["O", "8j", 0.2835, 0.2835, 0.3264]], "relaxed_in": "r²SCAN+U (U = 3 eV on W)", "starting_structure": "a guess, made by putting other elements into a known structure and scaling its cell"}, "ground_state": {"method": "r²SCAN+U", "program": "our DFT code", "energy_above_hull_meV_per_atom": 150, "magnetic_order": "antiferromagnetic"}, "notes_on_the_results": {"notes": ["The remaining notes are on the crystal's structure and ground state.", "The lowest calculated mixture of competing phases rests on the fitted energy of W, with which that metal's compounds are usually off by 0.1 eV for each of its atoms, and seldom by over 0.3. Alloys and other metal-rich compounds of W are left out in r²SCAN+U, and one of them might lower the mixture.", "The electrons with a U may settle in several states, and this is the lowest that a search found in this cell."]}, "run_times": {"this_property": ["Our DFT code, r²SCAN+U single point with density of states (18 atoms, 144 k-points, 847-point k-mesh for the density of states, spin-polarised): 51 s on 16 vCPUs (AMD EPYC)."]}}